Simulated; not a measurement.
{"formula": "GaAlAs2", "space_group": "P-4m2", "property": "a dopant's or impurity's charge states, levels and formation energy", "of": {"defect": "Sb on Ga's site"}, "series": ["Guests on Ga's site in GaAlAs2 (P-4m2)", "Sb on Ga's site in different crystals"], "results": {"r²SCAN": {"method": {"name": "r²SCAN supercell at one k-point, searched from several starting structures in PBEsol, corrected for its size, and set against HSE06's band edges, with the energies of the states that are stable or nearly so from a larger supercell of 96 atoms at four k-points", "program": "VASP 6.6.1 for the supercells and the alignment of the band edges, and our DFT code for the host's permittivities, gap in HSE06 and competing phases, with our own scripts for the search, the relaxations and the size correction", "known_error": "As it's run here, against 16 measured levels of s and p elements on a site (12 in Si or Ge), this method was 0.09 eV off on average, or 7% of the gap (34% at worst), where guessing mid-gap is 31% off. That passed our mark. It gave no value for 2 more. The tests of the method as it's run here weren't blind: the calculation, and our rules for which values count, were refined after results on those cases had been seen, though nothing was fitted to them. Formation energies were checked only for 8 interstitial 3d metals in Si, and were 0.43 eV (16%) from measured ones on average, and mostly too low.", "formation_energies": "They are VASP's, all raised by 0.01 eV, which is our DFT code's difference from it on single points at a charge of +1, each with its own elements. That is because VASP's PAW files here are lighter."}, "values": {"host_band_gap_in_HSE06_eV": 1.85, "stable_charges": [2, 1, 0], "transition_levels": [{"charges": "+2/+1", "above_valence_band_eV": 0.72, "below_conduction_band_eV": 1.12}, {"charges": "+1/0", "above_valence_band_eV": 1.16, "below_conduction_band_eV": 0.69}], "formation_energy_with_fermi_level_at_valence_band_top_eV": {"+2": -0.09, "+1": 0.64, "0": 1.8, "-1": 3.74, "-2": 5.89, "-3": 8.33}, "formation_energy_with_fermi_level_in_mid_gap_eV": 1.56, "growth_for_these_energies": {"favours_the_defect": "most", "chemical_potentials_from_elements_at_0_K_eV": {"Sb": 0.0, "Ga": -0.9}, "in_equilibrium_with": ["elemental As", "elemental Sb", "solid GaAs from the Materials Project"]}, "unpaired_electrons": {"+2": 0, "+1": 1, "0": 0}, "capture_of_a_carrier": {"check_of_the_relaxation_energy": {"method": "r²SCAN in VASP, on its own structures, corrected for each cell's size", "in_the_first_supercell_at_one_k_point_eV": 0.2, "in_96_atoms_with_four_k_points_eV": 0.18}, "charge_before": 2, "captures": "electron", "zero_phonon_line_eV": 1.12, "relaxation_energy_eV": 0.2, "mean_phonon_energy_meV": 28, "huang_rhys_factor": 7.1, "classical_barrier_to_nonradiative_capture_eV": 1.05, "emission_peak_if_radiative_eV": 0.92, "emission_width_at_300_K_eV": 0.25}}, "bader_charges": {"method": "Bader's partition of r²SCAN's density in our DFT code, on VASP's structures and spins, in units of e. They are usually much smaller than formal charges.", "by_the_cell's_charge": {"+2": {"guest": 0.6, "atom_that_it_replaces": 0.79, "nearest_neighbours": [{"element": "As", "count": 4, "mean_charge": -1.16, "in_the_perfect_crystal": -1.45}]}, "+1": {"guest": 0.6, "atom_that_it_replaces": 0.79, "nearest_neighbours": [{"element": "As", "count": 4, "mean_charge": -1.29, "in_the_perfect_crystal": -1.45}]}, "0": {"guest": 0.59, "atom_that_it_replaces": 0.79, "nearest_neighbours": [{"element": "As", "count": 4, "mean_charge": -1.4, "in_the_perfect_crystal": -1.45}]}}}, "second_code": {"method": "Our DFT code repeated the stable states in r²SCAN as single points on VASP's structures and spins, with its own PAW files and its own energies of the elements. It then searched each for a lower electronic state, with the spin free and the atoms held. The structures, the band edges, any change in a larger supercell and any hydrogen-like estimate are taken from the first calculation, so those aren't checked.", "levels_above_valence_band": {"(+2/+1)": {"VASP_eV": 0.72, "dft_eV": 0.74, "difference_as_percent_of_the_gap": 0.8}, "(+1/0)": {"VASP_eV": 1.16, "dft_eV": 1.17, "difference_as_percent_of_the_gap": 0.4}}, "formation_energy_from_the_elements_in_mid_gap": {"VASP_eV": 2.46, "dft_eV": 2.47, "difference_as_percent": 0.4}, "search_by_charge": {"+2": "It found no state more than 0.05 eV lower.", "+1": "It found no state more than 0.05 eV lower.", "0": "It found no state more than 0.05 eV lower."}}, "g0w0": {"method": "Our DFT code ran G₀W₀ from r²SCAN, without spin–orbit coupling, on the host's own cell, with a k-mesh of 4×4×3, and on the defect's closed shells, with the supercell's 48 sites and one k-point. A closed shell's quasiparticle gives the level with the atoms held, and our own code corrects that for the cell's size, taking its charge as a point. VASP's energy of the relaxation that follows is added where an electron leaves, and subtracted where one arrives. A level that takes several electrons at once is the mean of its steps. These levels weren't converged in the cell's size or checked against measurements, and a d or f level can depend strongly on the functional from which G₀W₀ starts.", "host's_gap_eV": 2.04, "levels": {"(+2/+1)": {"r²SCAN's_level_as_percent_of_HSE06's_gap": 39, "G₀W₀'s_level_above_its_valence_band_eV": 0.84, "as_percent_of_its_gap": 41, "steps": [{"from_charge": 2, "to_charge": 1, "G₀W₀'s_level_with_the_atoms_held_eV": 1.03, "r²SCAN's_relaxation_energy_eV": 0.2, "change_in_a_larger_supercell_eV": 0.01}]}, "(+1/0)": {"r²SCAN's_level_as_percent_of_HSE06's_gap": 63, "G₀W₀'s_level_above_its_valence_band_eV": 1.28, "as_percent_of_its_gap": 62, "steps": [{"from_charge": 0, "to_charge": 1, "G₀W₀'s_level_with_the_atoms_held_eV": 1.06, "r²SCAN's_relaxation_energy_eV": 0.2, "change_in_a_larger_supercell_eV": 0.01}]}}}}, "HSE06": {"method": {"name": "HSE06 supercell at one k-point, with the atoms relaxed from where r²SCAN left them after a search in PBEsol, and corrected for its size, with r²SCAN's changes of energy in a larger supercell of 96 atoms at four k-points", "program": "Our DFT code, after the semilocal runs in VASP 6.6.1, with our own scripts for the search, the relaxations and the size correction", "known_error": "As it's run here, against 18 measured levels of s and p elements on a site (13 in Si or Ge), this method was 0.08 eV off on average, or 9% of the gap (36% at worst), and mostly too high, where guessing mid-gap is 32% off. That passed our mark. The tests of the method as it's run here weren't blind: the calculation, and our rules for which values count, were refined after results on those cases had been seen, though nothing was fitted to them."}, "values": {"host_band_gap_eV": 1.85, "stable_charges": [2, 1, 0], "transition_levels": [{"charges": "+2/+1", "above_valence_band_eV": 0.84, "below_conduction_band_eV": 1.01}, {"charges": "+1/0", "above_valence_band_eV": 1.21, "below_conduction_band_eV": 0.64}], "capture_of_a_carrier": {"check_of_the_relaxation_energy": {"method": "r²SCAN in VASP, on its own structures, corrected for each cell's size", "in_the_first_supercell_at_one_k_point_eV": 0.2, "in_96_atoms_with_four_k_points_eV": 0.18}, "charge_before": 2, "captures": "electron", "zero_phonon_line_eV": 1.01, "relaxation_energy_eV": 0.22, "mean_phonon_energy_meV": 29, "huang_rhys_factor": 7.7, "classical_barrier_to_nonradiative_capture_eV": 0.7, "emission_peak_if_radiative_eV": 0.79, "emission_width_at_300_K_eV": 0.26}}}, "DD-RSH-CAM": {"method": {"name": "DD-RSH-CAM supercell at one k-point, with the atoms relaxed from where r²SCAN left them after a search in PBEsol, and corrected for its size, with r²SCAN's changes of energy in a larger supercell of 96 atoms at four k-points", "program": "Our DFT code, after the semilocal runs in VASP 6.6.1, with our own scripts for the search, the relaxations and the size correction", "known_error": "As it's run here, against 16 measured levels of s and p elements on a site (13 in Si or Ge), this method was 0.10 eV off on average, or 10% of the gap (42% at worst), and mostly too high, where guessing mid-gap is 31% off. That passed our mark. It gave no value for 2 more. The tests of the method as it's run here weren't blind: the calculation, and our rules for which values count, were refined after results on those cases had been seen, though nothing was fitted to them."}, "values": {"host_band_gap_eV": 2.01, "stable_charges": [2, 1, 0, -1], "transition_levels": [{"charges": "+2/+1", "above_valence_band_eV": 0.91, "below_conduction_band_eV": 1.1}, {"charges": "+1/0", "above_valence_band_eV": 1.26, "below_conduction_band_eV": 0.76}, {"charges": "0/-1", "above_valence_band_eV": 1.99, "below_conduction_band_eV": 0.02}]}}}, "formation_energy_from_the_elements_in_mid_gap": {"about": "The guest comes from its element at 0 K, and any atom that it replaces returns to its own, so no compound limits their chemical potentials. The Fermi level is in the middle of HSE06's gap, and each method has its own lowest charge there. The elements have r²SCAN's structures and magnetic orders in each method, but for weak moments and moves worth under 0.05 eV, and any change that r²SCAN found in a larger supercell is added in each. Unless it's noted otherwise, the r²SCAN and rev-vdW-DF2 values are VASP's, shifted by our DFT code's difference from it on single points in r²SCAN. The HSE06 value comes from the same code and supercells as its levels, with no dispersion forces. The rev-vdW-DF2 value comes from single points in VASP on r²SCAN's structures and spins, at each charge within 0.5 eV of the lowest in r²SCAN. HSE06's and rev-vdW-DF2's formation energies haven't been checked against measurements.", "r²SCAN": {"program": "VASP, shifted towards our DFT code", "charge": 1, "energy_eV": 2.47}, "HSE06": {"program": "our DFT code", "charge": 1, "energy_eV": 2.52, "by_charge_with_fermi_level_at_valence_band_top_eV": {"+2": 0.76, "+1": 1.6, "0": 2.8}}, "rev-vdW-DF2": {"program": "VASP, shifted towards our DFT code", "charge": 1, "energy_eV": 2.32}, "agreement": {"on_the_sign": "they agree", "spread_eV": 0.2, "spread_as_percent_of_the_mean_size": 8}}, "explaining_quantities": {"about": "These are for the first supercell, and the charges that came out stable, except those whose energy is only an estimate. Each functional relaxes from the last one's structure, and stops once it's predicted to gain under 8 meV more (16 in r²SCAN, after its first step), so distances may be a few hundredths of an Å off its own minimum, or still the last one's. One k-point can split bonds that should be equal, by as much as 6% for a soft centre in a narrow gap, and so a splitting of that size doesn't show a real distortion. A guest's move off its site may be false too. Orbitals are Kohn–Sham ones at the supercell's one k-point, which misses the band edges, and count from that functional's own valence-band top with no correction for the cell's charge, so they aren't transition levels. The nearest atoms needn't all be bonded.", "host_band_edges_on_r²SCAN's_structure_with_the_mean_potentials_aligned": {"r²SCAN": {"valence_band_top_eV": 0.0, "conduction_band_bottom_eV": 1.45}, "HSE06": {"valence_band_top_eV": -0.2, "conduction_band_bottom_eV": 1.65}}, "host_static_permittivity_in_r²SCAN_principal_values": [11.8, 11.8, 11.8], "r²SCAN": {"moments_and_shares": "within VASP's atomic spheres", "nearest_atoms_of_the_replaced_atom_Å": {"As": [2.46, 2.46, 2.46, 2.46]}, "by_charge": {"+2": {"no_atom_moved_in_this_functional": true, "nearest_atoms_Å": {"As": [2.61, 2.62, 2.62, 2.62]}, "guest_off_its_site_Å": 0.01, "largest_move_of_a_host_atom_Å": 0.17, "the_cell's_moment_μB": 0, "highest_filled_orbital": {"eV": -0.27, "percent_on_the_guest": 0}, "lowest_empty_orbital": {"eV": 1.03, "percent_on_the_guest": 22}}, "+1": {"no_atom_moved_in_this_functional": true, "nearest_atoms_Å": {"As": [2.67, 2.68, 2.69, 2.69]}, "guest_off_its_site_Å": 0.06, "largest_move_of_a_host_atom_Å": 0.26, "the_cell's_moment_μB": 1, "moment_on_the_guest_μB": 0.08, "highest_filled_orbital": {"eV": 0.81, "percent_on_the_guest": 21}, "lowest_empty_orbital": {"eV": 1.2, "percent_on_the_guest": 21}}, "0": {"no_atom_moved_in_this_functional": true, "nearest_atoms_Å": {"As": [2.7, 2.73, 2.75, 2.77]}, "guest_off_its_site_Å": 0.27, "largest_move_of_a_host_atom_Å": 0.43, "the_cell's_moment_μB": 0, "highest_filled_orbital": {"eV": 0.93, "percent_on_the_guest": 19}, "lowest_empty_orbital": {"eV": 1.93, "percent_on_the_guest": 24}}}}, "HSE06": {"moments_and_shares": "Hirshfeld's and Voronoi's, in our DFT code", "nearest_atoms_of_the_replaced_atom_Å": {"As": [2.46, 2.46, 2.46, 2.46]}, "by_charge": {"+2": {"nearest_atoms_Å": {"As": [2.59, 2.59, 2.6, 2.6]}, "guest_off_its_site_Å": 0.01, "largest_move_of_a_host_atom_Å": 0.14, "the_cell's_moment_μB": 0, "highest_filled_orbital": {"eV": -0.31, "percent_on_the_guest": 1}, "lowest_empty_orbital": {"eV": 1.52, "percent_on_the_guest": 14}}, "+1": {"no_atom_moved_in_this_functional": true, "nearest_atoms_Å": {"As": [2.67, 2.68, 2.69, 2.69]}, "guest_off_its_site_Å": 0.06, "largest_move_of_a_host_atom_Å": 0.26, "the_cell's_moment_μB": 1, "moment_on_the_guest_μB": 0.09, "highest_filled_orbital": {"eV": 0.94, "percent_on_the_guest": 13}, "lowest_empty_orbital": {"eV": 1.59, "percent_on_the_guest": 12}}, "0": {"nearest_atoms_Å": {"As": [2.69, 2.71, 2.74, 2.77]}, "guest_off_its_site_Å": 0.26, "largest_move_of_a_host_atom_Å": 0.41, "the_cell's_moment_μB": 0, "highest_filled_orbital": {"eV": 1.02, "percent_on_the_guest": 13}, "lowest_empty_orbital": {"eV": 2.29, "percent_on_the_guest": 18}}}}, "DD-RSH-CAM": {"moments_and_shares": "Hirshfeld's and Voronoi's, in our DFT code", "nearest_atoms_of_the_replaced_atom_Å": {"As": [2.46, 2.46, 2.47, 2.47]}, "by_charge": {"+2": {"nearest_atoms_Å": {"As": [2.58, 2.59, 2.59, 2.59]}, "guest_off_its_site_Å": 0.01, "largest_move_of_a_host_atom_Å": 0.13, "the_cell's_moment_μB": 0, "highest_filled_orbital": {"eV": -0.3, "percent_on_the_guest": 0}, "lowest_empty_orbital": {"eV": 1.65, "percent_on_the_guest": 13}}, "+1": {"nearest_atoms_Å": {"As": [2.65, 2.66, 2.67, 2.68]}, "guest_off_its_site_Å": 0.06, "largest_move_of_a_host_atom_Å": 0.23, "the_cell's_moment_μB": 1, "moment_on_the_guest_μB": 0.1, "highest_filled_orbital": {"eV": 0.99, "percent_on_the_guest": 13}, "lowest_empty_orbital": {"eV": 1.73, "percent_on_the_guest": 12}}, "0": {"nearest_atoms_Å": {"As": [2.68, 2.7, 2.73, 2.76]}, "guest_off_its_site_Å": 0.27, "largest_move_of_a_host_atom_Å": 0.4, "the_cell's_moment_μB": 0, "highest_filled_orbital": {"eV": 1.03, "percent_on_the_guest": 13}, "lowest_empty_orbital": {"eV": 2.37, "percent_on_the_guest": 18}}, "-1": {"nearest_atoms_Å": {"As": [2.66, 2.69, 2.7, 3.12], "Al": [3.31]}, "guest_off_its_site_Å": 0.89, "largest_move_of_a_host_atom_Å": 0.4, "the_cell's_moment_μB": 1, "moment_on_the_guest_μB": 0.33, "highest_filled_orbital": {"eV": 1.44, "percent_on_the_guest": 26}, "lowest_empty_orbital": {"eV": 2.29, "percent_on_the_guest": 26}}}}}, "structure": {"host": {"relaxed_in": "r²SCAN", "relaxed_by": "our DFT code", "cell": {"a": 4.014, "c": 5.669}, "sites": [["Ga", "1a", 0, 0, 0], ["Al", "1c", 0.5, 0.5, 0.5], ["As", "2g", 0, 0.5, 0.2507]], "starting_structure": "an ordered model of a disordered alloy, made by putting other elements into a structure from the Materials Project or the Crystallography Open Database and relaxing it with the learned potential PET-OMat"}, "defect_in_r²SCAN": {"supercell_vectors_Å": [[-4.014, -8.028, -5.669], [4.014, -8.028, 5.669], [-8.028, 4.014, 5.669]], "the_16_nearest_atoms_from_the_guest_by_charge_Å": {"+2": [["As", 0.0, 2.13, 1.52], ["As", 0.0, -2.13, 1.52], ["As", 2.15, 0.01, -1.5], ["As", -2.15, 0.0, -1.5], ["Al", 2.0, -2.06, -2.86], ["Al", -1.99, -2.07, -2.87], ["Al", -1.99, 2.08, -2.87], ["Al", 2.0, 2.07, -2.86], ["Al", 2.08, 1.98, 2.89], ["Al", -2.07, -1.99, 2.89], ["Al", -2.07, 1.99, 2.9], ["Al", 2.08, -1.98, 2.89], ["Ga", 0.0, -4.08, -0.03], ["Ga", 0.01, 4.08, -0.03], ["Ga", -4.08, -0.01, 0.07], ["Ga", 4.09, 0.0, 0.07]], "+1": [["As", -2.18, 0.0, -1.54], ["As", -0.07, 2.21, 1.52], ["As", -0.08, -2.2, 1.53], ["As", 2.15, 0.01, -1.62], ["Ga", 4.01, 0.01, 0.01], ["Al", 1.99, -2.01, 2.85], ["Al", 1.99, 2.03, 2.85], ["Al", 1.95, -2.06, -2.91], ["Ga", -0.05, -4.08, -0.04], ["Ga", -0.06, 4.08, -0.05], ["Al", 1.96, 2.07, -2.92], ["Al", -2.12, 2.02, 2.86], ["Al", -2.13, -2.02, 2.86], ["Al", -2.06, -2.05, -2.89], ["Al", -2.05, 2.06, -2.89], ["Ga", -4.11, -0.01, -0.01]], "0": [["As", -2.21, 0.01, -1.55], ["As", -0.31, 2.28, 1.46], ["As", -0.33, -2.28, 1.5], ["As", 2.06, 0.03, -1.86], ["Ga", 3.8, 0.03, -0.11], ["Al", 1.75, -2.02, 2.75], ["Al", 1.76, 2.08, 2.74], ["Al", 1.78, -2.05, -3.03], ["Ga", -0.24, -4.08, -0.09], ["Ga", -0.24, 4.11, -0.11], ["Al", 1.8, 2.1, -3.05], ["Al", -2.33, 2.07, 2.78], ["Al", -2.34, -2.03, 2.81], ["Al", -2.22, -2.03, -2.94], ["Al", -2.22, 2.04, -2.94], ["Ga", -4.22, -0.01, -0.12]]}}}, "notes": {"on all the methods": ["Charges from +2 to −4 were calculated, in a supercell of 48 atoms whose images lie 10.6 Å apart. There, at one mean-value k-point, away from Γ, VASP relaxed 72 defect structures with PBEsol, and then, with r²SCAN, the best at each charge that the defect held. A relaxation stops, often at its first step in the second functional, once it is predicted to gain under 4 meV more in the first or 8 meV in the second (16 after its first step), and that gain is counted. One that runs out of steps may have up to 50 meV left. The size correction (after Kumagai and Oba) uses a static permittivity of 11.8. Of the structures in PBEsol, 36 began from random distortions, at charges of +2, +1, 0, −1 and −2. Where PBEsol left other forms near the best there, the lowest few were relaxed in r²SCAN too. Last, ten in PBEsol began from the best structure of a nearby charge. That stage found no clearly lower state that is counted.", "Only the nearest neighbours are listed, so longer bonds may be left out.", "Every value leaves out spin–orbit coupling, which in r²SCAN narrows the host's gap by 0.10 eV (7%).", "The host was relaxed with its symmetry kept. On a coarser k-mesh that both codes took, VASP's gap with the supercell's PAW files differs from our DFT code's in HSE06 by −0.003 eV (−0.2%), and in DD-RSH-CAM by −0.003 eV (−0.2%).", "DD-RSH-CAM's share of exact exchange comes from the electronic permittivity in r²SCAN, and wasn't made self-consistent. Fitted to the screening in the random-phase approximation on r²SCAN's bands, its inverse range is 1.20 Å⁻¹.", "The search can still miss a lower structure. In 91 settled defects of a random sample, twelve further random starting structures at each charge that they held lowered the least energy at some Fermi level by over 0.1 eV in 11, in r²SCAN's first supercell. The median of those falls was 0.4 eV (17% of the gap), and the largest 1.9 eV. Counting unstable charges too, 27 of 424 states fell by over 0.1 eV. This record's values include no such further random structures.", "To scale any error here, 0.1 eV is 5.4% of this crystal's gap in HSE06. The tests and other runs of ours that the methods' notes cite mostly used earlier builds of the programs."], "on r²SCAN": ["Aligned by the mean electrostatic potential, HSE06's valence-band top lies 0.20 eV below r²SCAN's, and its conduction-band bottom 0.19 eV above r²SCAN's, whose gap is 1.45 eV with the supercell's settings. Unless it is said below, a deep level stays put while those edges move, so its depth changes by that edge's shift.", "With r²SCAN, VASP also relaxed the states that are stable or nearly so in a larger supercell, of 96 atoms whose images lie 13.9 Å apart, and corrected them likewise. That changed their energies by −0.04 eV at +2, −0.03 eV at +1, −0.02 eV at 0 and +0.02 eV at −1. In that cell they and the perfect crystal were last relaxed with four k-points in place of one, which by itself changed their energies by up to 0.15 eV. The results include those changes, while the structures and the relaxation that follows a capture are the first cell's. Any other charge takes the change of the nearest one that was repeated. Counting from the valence-band top, the first cell alone gave (+2/+1) at 0.71 eV; (+1/0) at 1.15 eV.", "No negative state was found to be stable in the gap (though the crossing (0/−1) lies only 0.10 eV inside the conduction band).", "At a charge of +2, it has 4 As at 2.62 Å, where Ga had 4 As at 2.46 Å. At a charge of +1, with one unpaired electron and 81% of the atoms' spin on four As and one Sb, it has 4 As at 2.68 Å, where Ga had 4 As at 2.46 Å. At a charge of 0, it has 4 As at 2.70 to 2.77 Å, where Ga had 4 As at 2.46 Å, and lies 0.3 Å off the site.", "At a charge of −2 it or the atoms near it can rearrange, but the best such structure that was found misses being stable by 0.40 eV where it comes nearest: it has 4 As at 2.68 to 3.26 Å and 1 Al at 2.87 Å, where Ga had 4 As at 2.46 Å, and lies 1.0 Å off the site, and one As atom has moved 1.2 Å away from the defect's site.", "These energies put the crystal 4 meV per atom above its competing phases of other formulas, which is within the functional's error, so it is taken as level with them, which narrows the chemical potentials' range or fixes them.", "At a charge of +2 the defect can capture an electron from the conduction-band bottom, which frees 1.12 eV. The atoms then move, by 2.1 amu^½ Å in mass-weighted distance, and give 0.20 eV to phonons, so the emission peaks at 0.92 eV. Of that relaxation, 0.03 eV is the correction for the cell's size, mostly for the ions' polarisation beyond it. The motion and its forces are only those within the cell. By the forces that set off that motion, the phonons' mean energy is 28 meV, and so the Huang–Rhys factor is 7.1. That makes the band 0.18 eV wide at half its height in the cold, and 0.25 eV at 300 K. The two states' parabolas cross 1.0 eV up, which is the classical barrier to capture without light. Any error in HSE06's gap passes into these energies. Stiff modes rule the phonons' mean energy, so the Huang–Rhys factor is a lower bound. In our tests of an earlier version of this method in GaN, emission peaks were 0.15 to 0.9 eV too low, or 4 to 26% of its gap.", "With the Fermi level at the valence-band top, the formation energy is 10.97 eV at a charge of −4. By these runs that charge is never stable, and in a larger cell the defect may not keep it.", "With the Fermi level less than 0.04 eV above the valence-band top its energy is below zero, so it would form until it had pushed the Fermi level back.", "The chemical potentials rest on energies at 0 K in r²SCAN, by our DFT code, of the elements, the host and any competing phases, each relaxed within its symmetry and searched for lower magnetic states in small cells. Those phases were picked from lists of known and predicted crystals by earlier calculations and learned potentials' estimates, so one may have been missed. Unmeasured cells that seem to be only the host with a little of the guest weren't counted."], "on HSE06": ["Our DFT code then relaxed the perfect cell and eight of the defect's structures in HSE06, on the same lattice. The perfect cell's atoms hardly moved. The valence-band top and the gap of 1.85 eV are HSE06's by our DFT code for the crystal's own cell, whose atoms were relaxed likewise, but on a k-mesh and with its symmetry kept. That hardly changed the gap.", "At each structure's end our DFT code searched for a lower electronic state, with the net spin free. The atoms were held in that search, so it can miss a state that is lower only once they have moved. For the states that count it found none more than 0.03 eV lower.", "With r²SCAN, VASP also relaxed the states that are stable or nearly so in a larger supercell, of 96 atoms whose images lie 13.9 Å apart, and corrected them likewise. That changed their energies by −0.04 eV at +2, −0.03 eV at +1, −0.02 eV at 0 and +0.02 eV at −1. In that cell they and the perfect crystal were last relaxed with four k-points in place of one, which by itself changed their energies by up to 0.15 eV. HSE06 wasn't run in that cell, and its energies at those charges are given the same changes. Any other charge takes the change of the nearest one that was repeated.", "As the Fermi level rises through the gap, the defect's charge goes from +2 to +1, then 0. (+2/+1) lies 0.84 eV above the valence-band top and 1.01 eV below the conduction-band bottom. (+1/0) lies 1.21 eV above the valence-band top and 0.64 eV below the conduction-band bottom. No negative state was found to be stable in the gap (though the crossing (0/−1) lies only 0.10 eV inside the conduction band).", "Counting from the valence-band top, the study from r²SCAN's energies, in the same gap, has (+2/+1) at 0.72 eV; (+1/0) at 1.16 eV.", "At a charge of +2, it has 4 As at 2.59 Å, where Ga had 4 As at 2.46 Å. At a charge of +1, with one unpaired electron and 66% of the atoms' spin on four As and one Sb, it has 4 As at 2.68 Å, where Ga had 4 As at 2.46 Å. At a charge of 0, it has 4 As at 2.69 to 2.77 Å, where Ga had 4 As at 2.46 Å, and lies 0.3 Å off the site.", "At a charge of −2 it can rearrange, but the best such structure that was found misses being stable by 0.33 eV where it comes nearest: it has 4 As at 2.65 to 3.21 Å and 1 Al at 2.86 Å, where Ga had 4 As at 2.46 Å, and lies 1.0 Å off the site, and one As atom has moved 1.1 Å away from the defect's site.", "The defect's own relaxation in HSE06 gained 0.01 eV at +2, 0.00 eV at +1, 0.00 eV at 0, 0.01 eV at −1, 0.01 eV at −2, 0.02 eV at −3 and 0.01 eV at −4.", "At a charge of +2 the defect can capture an electron from the conduction-band bottom, which frees 1.01 eV. The atoms then move, by 2.2 amu^½ Å in mass-weighted distance, and give 0.22 eV to phonons, so the emission peaks at 0.79 eV. Of that relaxation, 0.03 eV is the correction for the cell's size, mostly for the ions' polarisation beyond it. The motion and its forces are only those within the cell. By the forces that set off that motion, the phonons' mean energy is 29 meV, and so the Huang–Rhys factor is 7.7. That makes the band 0.19 eV wide at half its height in the cold, and 0.26 eV at 300 K. The two states' parabolas cross 0.70 eV up, which is the classical barrier to capture without light. Any error in HSE06's gap passes into these energies. Stiff modes rule the phonons' mean energy, so the Huang–Rhys factor is a lower bound. This hybrid's light, as it's calculated here, wasn't checked against measurement."], "on DD-RSH-CAM": ["Our DFT code then relaxed the perfect cell and eight of the defect's structures in DD-RSH-CAM, on the same lattice. The perfect cell's atoms moved by up to 0.01 Å, which gained 0.01 eV, and the defect's structures were given the same moves beforehand. The valence-band top and the gap of 2.01 eV are DD-RSH-CAM's by our DFT code for the crystal's own cell, whose atoms were relaxed likewise, but on a k-mesh and with its symmetry kept. That narrowed the gap by 0.01 eV. DD-RSH-CAM's share of exact exchange falls from 100% at short range to 10% at long range, which is the inverse of the crystal's electronic permittivity, and is half way between at 0.4 Å.", "At each structure's end our DFT code searched for a lower electronic state, with the net spin free. The atoms were held in that search, so it can miss a state that is lower only once they have moved. For the states that count it found none more than 0.03 eV lower.", "With r²SCAN, VASP also relaxed the states that are stable or nearly so in a larger supercell, of 96 atoms whose images lie 13.9 Å apart, and corrected them likewise. That changed their energies by −0.04 eV at +2, −0.03 eV at +1, −0.02 eV at 0 and +0.02 eV at −1. In that cell they and the perfect crystal were last relaxed with four k-points in place of one, which by itself changed their energies by up to 0.15 eV. DD-RSH-CAM wasn't run in that cell, and its energies at those charges are given the same changes. Any other charge takes the change of the nearest one that was repeated.", "As the Fermi level rises through the gap, the defect's charge goes from +2 to +1, then 0, then −1. (+2/+1) lies 0.91 eV above the valence-band top and 1.10 eV below the conduction-band bottom. (+1/0) lies 1.26 eV above the valence-band top and 0.76 eV below the conduction-band bottom. (0/−1) lies 1.99 eV above the valence-band top and 0.02 eV below the conduction-band bottom.", "Counting from the valence-band top, the study from r²SCAN's energies, in HSE06's gap of 1.8 eV, has (+2/+1) at 0.72 eV; (+1/0) at 1.16 eV. That puts (+2/+1) 1.12 eV and (+1/0) 0.69 eV below HSE06's conduction-band bottom.", "At a charge of +2, it has 4 As at 2.59 Å, where Ga had 4 As at 2.46 Å. At a charge of +1, with one unpaired electron and 65% of the atoms' spin on four As and one Sb, it has 4 As at 2.65 to 2.68 Å, where Ga had 4 As at 2.46 Å. At a charge of 0, it has 4 As at 2.68 to 2.76 Å, where Ga had 4 As at 2.46 Å, and lies 0.3 Å off the site. At a charge of −1, with one unpaired electron and 33% of the atoms' spin on one Sb, it has 4 As at 2.66 to 3.12 Å, where Ga had 4 As at 2.46 Å, and lies 0.9 Å off the site.", "At a charge of −2 it can rearrange, but the best such structure that was found misses being stable by 0.13 eV where it comes nearest: it has 4 As at 2.66 to 3.20 Å and 1 Al at 2.87 Å, where Ga had 4 As at 2.46 Å, and lies 1.0 Å off the site, and one As atom has moved 1.2 Å away from the defect's site.", "The defect's own relaxation in DD-RSH-CAM gained 0.01 eV at +2, 0.00 eV at +1, 0.01 eV at 0, 0.02 eV at −1, 0.02 eV at −2, 0.03 eV at −3 and 0.02 eV at −4.", "At a charge of +2 the defect can capture an electron from the conduction-band bottom, which frees 1.10 eV. The atoms then move, by 2.1 amu^½ Å in mass-weighted distance, and give 0.23 eV to phonons, so the emission peaks at 0.87 eV. Of that relaxation, 0.03 eV is the correction for the cell's size, mostly for the ions' polarisation beyond it. The motion and its forces are only those within the cell. By the forces that set off that motion, the phonons' mean energy is 28 meV, and so the Huang–Rhys factor is 8.1. That makes the band 0.19 eV wide at half its height in the cold, and 0.27 eV at 300 K. The two states' parabolas cross 0.83 eV up, which is the classical barrier to capture without light. Any error in DD-RSH-CAM's gap passes into these energies. Stiff modes rule the phonons' mean energy, so the Huang–Rhys factor is a lower bound. This hybrid's light, as it's calculated here, wasn't checked against measurement.", "The level (0/−1) lies so near the conduction-band bottom that the charge −1 may not be stable."]}, "run_times": ["HSE06 single point, with a search for lower states, in our DFT code, 2 runs (48 atoms): 100 to 253 s each on 8 vCPUs (AMD EPYC, Intel Xeon).", "HSE06 relaxation, with a search for lower states, in our DFT code, 9 runs (48 atoms): 65 to 1,089 s each on 8 vCPUs (AMD EPYC, Intel Xeon).", "HSE06 band edges of the host in our DFT code (4 atoms): 5 s on 16 vCPUs (AMD EPYC).", "HSE06 relaxation of the host's own cell in our DFT code (4 atoms): 9 s on 8 vCPUs (AMD EPYC).", "HSE06 band edges of the host in our DFT code (4 atoms): 15 s on 8 vCPUs (Intel Xeon).", "DD-RSH-CAM single point, with a search for lower states, in our DFT code, 2 runs (48 atoms): 183 to 535 s each on 8 vCPUs (AMD EPYC, Intel Xeon).", "DD-RSH-CAM relaxation, with a search for lower states, in our DFT code, 9 runs (48 atoms): 120 to 3,997 s each on 8 vCPUs (AMD EPYC, Intel Xeon).", "DD-RSH-CAM band edges of the host in our DFT code (4 atoms): 6 s on 16 vCPUs (AMD EPYC).", "DD-RSH-CAM relaxation of the host's own cell in our DFT code (4 atoms): 11 s on 8 vCPUs (AMD EPYC).", "DD-RSH-CAM band edges of the host in our DFT code (4 atoms): 22 s on 8 vCPUs (Intel Xeon).", "HSE06 single point of a reference in our DFT code, 2 runs (2 to 4 atoms): 18 to 23 s each on 8 vCPUs (AMD EPYC).", "r²SCAN single point, with a search for lower states, in our DFT code, 4 runs (48 atoms): 27 to 197 s each on 8 vCPUs (AMD EPYC, Intel Xeon).", "r²SCAN single point of a reference in our DFT code, 2 runs (2 to 4 atoms): 4 to 5 s each on 8 vCPUs (AMD EPYC).", "G₀W₀ of the host in our DFT code (4 atoms): 7 s on 16 vCPUs (AMD EPYC).", "G₀W₀ of a doped supercell in our DFT code, 2 runs (48 atoms): 56 to 208 s each on 16 vCPUs (Intel Xeon)."]}